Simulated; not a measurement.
{"formula": "Zn3Ga4", "space_group": "R-3", "property": "Bader charges", "method": {"name": "r²SCAN, with Bader's analysis of the density", "program": "our DFT code", "known_error": "In our tests on over 100 crystals, our DFT code's and VASP's mean charges of an element differed by 0.01 e in the median, and by about 0.3 e at most, in perchlorates, where our DFT code's match a calculation with all the electrons."}, "notes": ["A Bader charge is not an oxidation state: in a salt it's usually smaller, and in an alloy it also counts how the atoms share the space.", "Our own script averages the atoms' charges, and gives any maximum of the density on a bond between two like atoms of a non-metal or metalloid to those atoms.", "Electrons between the atoms, as in an electride, count as an atom's unless the density has a maximum there."], "caution": "The crystal's structure or ground state is in some doubt; see the notes after the results.", "structure": {"cell": {"a": 11.808, "c": 5.832}, "sites": [["Zn", "18f", 0.0403, 0.2396, 0.313], ["Ga", "3a", 0, 0, 0], ["Ga", "3b", 0, 0, 0.5], ["Ga", "18f", 0.0395, 0.2327, 0.8077]], "relaxed_in": "r²SCAN", "starting_structure": "a calculated one from the Alexandria database"}, "values": {"mean_charges_e": {"Zn": 0.06, "Ga": -0.05}, "mean_basin_volumes_Å3": {"Zn": 15.6, "Ga": 17.7}}, "ground_state": {"method": "r²SCAN", "program": "our DFT code", "energy_above_hull_meV_per_atom": 151, "magnetic_order": "none"}, "notes_on_the_results": {"notes": ["The remaining notes are on the crystal's structure and ground state.", "Started from a learned potential's guess instead, DFT relaxes the crystal into another form, with space group R-3 and 17.11 Å³ per atom, which is 42 meV per atom lower, and which the energy above the hull doesn't count."]}, "run_times": {"this_property": ["Our DFT code, r²SCAN single point with Bader charges (14 atoms, 490 k-points): 13 s on 16 vCPUs (AMD EPYC)."]}}